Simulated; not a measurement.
{"formula": "Pd3Te2", "space_group": "Cmcm", "property": "dilute substitutional solute", "of": {"solute": "W"}, "method": {"name": "r²SCAN supercell, relaxed in a fixed cell and corrected for its strain", "program": "dft", "known_error": "In pure non-magnetic metals, plain r²SCAN missed 22 measured heats of solution by 0.13 eV on average and up to 0.5, 32 changes of volume by 0.6 Å³ and up to 3.8, with transition metals' the worst, and 18 bindings with a vacancy by 0.07 eV and up to 0.2, and all three heats at saturation were 0.3 to 0.7 eV too high; no compound was checked."}, "notes": ["One atom of W took the place of one of Pd or Te in a supercell of 60 atoms that repeats every 11.7 Å, and the atoms were relaxed in the fixed cell. Each of four unlike sites was calculated.", "An element's sites are numbered in the order in which the structure lists them.", "The values leave out spin–orbit coupling.", "The remaining notes are on the crystal's structure and ground state.", "A real form can lie above another if it is made at high pressure or temperature. DFT can also misrank two forms, as r²SCAN puts rutile above anatase, and hcp Co above bcc."], "structure": {"cell": {"a": 3.895, "b": 12.776, "c": 7.969}, "sites": [["Pd", "4c", 0, 0.4666, 0.25], ["Pd", "8f", 0, 0.3371, 0.5684], ["Te", "4a", 0, 0, 0], ["Te", "4c", 0, 0.2587, 0.25]], "relaxed_in": "r²SCAN", "starting_structure": "a calculated one from the Materials Project"}, "values": {"replaces": "Pd", "site": ["Pd", "8f", 0, 0.3371, 0.5684], "heat_of_solution_from_its_element_eV": 1.73, "chemical_potential_of_the_replaced_atom_for_that_heat_from_its_element_eV": -0.27, "heat_of_solution_at_saturation_eV": 1.73, "change_of_volume_Å3_per_solute_atom": 0.8}, "ground_state": {"method": "r²SCAN", "program": "dft", "energy_above_hull_meV_per_atom": 63, "magnetic_order": "none"}, "notes_on_the_results": {"notes": ["Its heat of solution on Pd2 is 1.73 eV, counted from bcc W (space group Im-3m). That is for the growth of the host that favours the solute most, with a chemical potential, counted from the element at 0 K, of −0.27 eV for Pd, in equilibrium with solid PdTe from the Materials Project. The heat would be 1.89 eV on Pd1, 2.53 eV on Te2 and 2.56 eV on Te1, in the growth that favours each. None of the compounds of W that were calculated would form first in that growth, so the heat at saturation is the same. The higher the heat at saturation, the less dissolves.", "With the W on Pd2, relaxing moves the nearest atoms: 5 Te by between 0.12 Å inwards and 0.02 Å outwards; 5 Pd by under 0.01 Å on average. The W ends 0.08 Å off the site, and as nearest neighbours has 5 Te at 2.67 to 2.78 Å and 5 Pd at 2.93 to 3.13 Å. By the cell's stress and the host's bulk modulus, each atom of W would swell the crystal by 0.8 Å³, or 4% of a mean atom's volume. The W has next to no moment.", "On Pd1 the W would change the volume by +3.4 Å³, has a moment of 0.74 μB, and has 5 Te at 2.66 to 2.77 Å and 4 Pd at 2.89 to 2.96 Å. On Te2 it would change the volume by −1.2 Å³, has next to no moment, and has 7 Pd at 2.49 to 2.56 Å. On Te1 it would change the volume by −0.3 Å³, has next to no moment, and has 8 Pd at 2.58 to 2.62 Å.", "No site between the atoms was calculated. Each cell was relaxed again after the W had been pushed 0.3 Å off its place, so that no symmetry could hold it. That gained no more than 0.02 eV. A lower form may still have been missed. Zero-point motion and the entropy of vibrations are left out.", "The remaining notes are on the crystal's structure and ground state.", "The crystal lies 63 meV per atom above another structure of this formula, one from OQMD in space group R32."]}, "run_times": {"this_property": ["Choice of a supercell: 2 s on 16 vCPUs (AMD EPYC).", "r²SCAN single point (10 atoms, 750 k-points): 13 s on 16 vCPUs (AMD EPYC).", "r²SCAN single point, 10 runs: from 9 s (10 atoms, 750 k-points) to 8.4 min (60 atoms, 5×5×5 k-mesh, spin-polarised) on 16 vCPUs, summing to 28 min.", "r²SCAN relaxation in a fixed cell, 13 runs (60 atoms, 16 k-points): from 39 s (4 steps) to 4.5 min (spin-polarised, 6 steps) on 16 vCPUs, summing to 24 min.", "Together these used 14 vCPU-hours.", "Its runs, timed or not, include those on the perfect crystal, but not any shared ones behind its elements' energies and its competing phases."]}}